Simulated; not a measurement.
{"material": "Os(0001) on Ti-ended Ti₂SC(0001) (211 MAX structure)", "family": "metal films on conducting carbides and nitrides", "design": {"metal": "Os(0001)", "substrate": "Ti2SC(0001):Ti"}, "interface": "Os(0001) on Ti-ended Ti₂SC(0001) (211 MAX structure)", "metal_structure": "hcp", "model": "A clean film on a clean face, at 0 K. It is strained to a common cell with at least six of its atoms to a layer, and never to a smaller one or a multiple of that, even where the two lattices match, so it usually meets the face at many different sites. The work of adhesion is the work to part them, or twice the metal's surface energy if that is less. The contact angle follows from it by the Young–Dupré equation.", "method": "r²SCAN+rVV10 with PAW at 450 eV, in the DFT code. The learned potential PET-MAD searched for the face's reconstruction and the film's placing, and DFT relaxed the lowest that it found, with the ceramic's lower half held and the film's outer layers rigid. There is no dipole correction. Each material's crystal and surface energy, and an insulator's band edges, were calculated once beforehand, and aren't among this design's timed runs.", "check_against_measurements": {"summary": "The work of adhesion was compared with published wetting, mostly read at second hand (Samsonov 1980, Xiao 1996, Nicholas 1998, Frage 2002, and others). Nearly all is of liquid drops, whose works were divided by 0.78, the median ratio of the liquids' measured tensions to the calculated surface energies. Only six pairs on these crystals were scored, too few for a verdict. Changes between Ag, Cu, Co and Ni on TiN were 0.89 J/m² off, against 1.68 for predicting none. The one change of substrate was 2.7 J/m² off, against a single doubtful angle for Co on ZrN, so the least change is supported only for a change of metal. On TiN and TiC, Ag, Cu, Co and Sn came out 0.5 to 1.2 J/m² too high. Pairs that reacted in the laboratory or were disputed were left out, though some are allowed here, such as Co on TiC. The angle was not scored, and the height is unchecked. Those six are all on the rock salt structure. Two that were found later, Cu on Mo₂C and Ag on Ti₂SnC, were missed by 0.1 and 0.2 J/m². The second was calculated to wet fully, so its value is just twice silver's surface energy. The other structures are unchecked, as are films of Sb, Bi and compounds.", "properties": {"work of adhesion": {"bar": "missed, with an error in a change of 1.30 J/m² where at most 0.45 was allowed, on 4 independent changes where 8 were needed", "least_change_taken_as_resolved": "1.5 J/m²"}}}, "warnings": ["This face's ending names its highest atoms, or an ionic crystal's highest cation, which needn't make up its whole outer plane."], "caution": "Some of these results are doubtful; see the notes after them.", "work_of_adhesion_J_per_m2": 5.58, "work_to_part_J_per_m2": 5.58, "work_to_part_before_sides_relax_J_per_m2": 5.91, "work_to_part_by_PET_MAD_J_per_m2": 5.18, "given_back_as_sides_relax_J_per_m2": {"film": 0.16, "ceramic": 0.17}, "contact_angle_degrees": 58, "metal_surface_energy_J_per_m2": 3.64, "ceramic_surface_energy_mean_of_both_faces_J_per_m2": 2.76, "first_layer_above_highest_ceramic_atom_angstrom": 2.27, "first_layer_to_nearest_ceramic_atom": {"Os–S": {"least_angstrom": 6.31, "mean_angstrom": 6.36, "film_atoms": 9, "film_atoms_near_the_least": 9, "near_means_within_angstrom": 0.35}, "Os–Ti": {"least_angstrom": 2.48, "mean_angstrom": 2.62, "film_atoms": 9, "film_atoms_near_the_least": 9, "near_means_within_angstrom": 0.35}, "Os–C": {"least_angstrom": 3.48, "mean_angstrom": 3.63, "film_atoms": 9, "film_atoms_near_the_least": 9, "near_means_within_angstrom": 0.35}}, "in_the_top_angstrom_of_a_cell_of_the_bare_face": "1 Ti", "area_angstrom2": 61.9, "film_principal_strains": [0.0322, 0.0322], "angle_as_laid_between_film_shortest_in_plane_bond_and_face_shortest_repeat_degrees": 19.1, "k_mesh": [4, 4, 1], "crystals": ["Ti₂SC is indexed in P63/mmc, with a = 3.195 Å, c = 11.201 Å, as DFT relaxed it. It started from the Crystallography Open Database's entry 9008971, which PET-MAD relaxed first."], "structure_relaxed_by_PET_MAD": {"cell_angstrom": [[1.598, -8.302, 0.0], [7.989, -2.767, 0.0], [0.0, 0.0, 29.232]], "elements": ["S", "S", "S", "S", "S", "S", "S", "Ti", "Ti", "Ti", "Ti", "Ti", "Ti", "Ti", "C", "C", "C", "C", "C", "C", "C", "Ti", "Ti", "Ti", "Ti", "Ti", "Ti", "Ti", "S", "S", "S", "S", "S", "S", "S", "Ti", "Ti", "Ti", "Ti", "Ti", "Ti", "Ti", "C", "C", "C", "C", "C", "C", "C", "Ti", "Ti", "Ti", "Ti", "Ti", "Ti", "Ti", "Os", "Os", "Os", "Os", "Os", "Os", "Os", "Os", "Os", "Os", "Os", "Os", "Os", "Os", "Os", "Os", "Os", "Os", "Os", "Os", "Os", "Os", "Os", "Os", "Os", "Os", "Os", "Os", "Os", "Os", "Os", "Os", "Os", "Os", "Os", "Os"], "positions_angstrom": [[6.39, -7.38, 5.5], [3.195, -7.38, 5.5], [4.793, -4.612, 5.5], [1.597, -4.612, 5.5], [3.195, -1.845, 5.5], [7.988, -4.612, 5.5], [7.988, -10.147, 5.5], [4.792, -6.457, 7.004], [1.597, -6.457, 7.004], [3.194, -3.69, 7.004], [7.988, -6.457, 7.004], [1.597, -0.922, 7.004], [6.39, -3.69, 7.004], [6.39, -9.224, 7.004], [7.988, -8.302, 8.258], [4.793, -8.302, 8.258], [6.391, -5.534, 8.258], [3.195, -5.534, 8.258], [4.793, -2.767, 8.258], [1.597, -2.767, 8.258], [9.586, -11.069, 8.258], [6.391, -7.38, 9.351], [3.196, -7.38, 9.351], [4.793, -4.612, 9.351], [1.598, -4.612, 9.351], [3.196, -1.845, 9.351], [7.989, -4.612, 9.351], [7.989, -10.147, 9.351], [4.787, -6.459, 11.059], [1.598, -6.464, 11.059], [3.193, -3.69, 11.059], [7.988, -6.459, 11.051], [1.601, -0.922, 11.06], [6.39, -3.696, 11.059], [6.394, -9.226, 11.058], [6.385, -7.375, 12.762], [3.191, -7.382, 12.781], [4.778, -4.606, 12.76], [1.593, -4.619, 12.764], [3.214, -1.842, 12.761], [7.995, -4.618, 12.766], [7.987, -10.168, 12.761], [7.978, -8.301, 13.853], [4.816, -8.257, 13.9], [6.393, -5.537, 13.861], [3.137, -5.539, 13.899], [4.798, -2.772, 13.889], [1.601, -2.781, 13.864], [0.027, -0.05, 13.904], [4.768, -6.319, 15.03], [1.477, -6.539, 15.028], [3.197, -3.686, 15.06], [7.99, -6.465, 15.036], [1.734, -0.986, 15.021], [6.385, -3.715, 15.055], [6.408, -9.221, 15.055], [13.996, -15.459, 17.292], [11.224, -14.507, 17.293], [16.58, -16.345, 17.291], [13.285, -12.714, 17.299], [10.621, -11.691, 17.379], [16.028, -13.467, 17.299], [14.473, -18.298, 17.361], [11.87, -17.215, 17.366], [17.122, -19.102, 17.293], [15.525, -15.091, 19.44], [12.851, -14.22, 19.439], [10.17, -13.281, 19.438], [14.946, -12.337, 19.441], [12.29, -11.458, 19.458], [9.629, -10.46, 19.459], [16.061, -17.883, 19.434], [13.429, -16.961, 19.454], [10.716, -16.024, 19.435], [13.912, -15.422, 21.576], [11.249, -14.5, 21.576], [16.574, -16.344, 21.576], [13.379, -12.655, 21.576], [10.716, -11.732, 21.576], [16.042, -13.577, 21.576], [14.444, -18.189, 21.576], [11.781, -17.267, 21.576], [17.107, -19.112, 21.576], [15.509, -15.115, 23.732], [12.846, -14.192, 23.732], [10.184, -13.27, 23.732], [14.977, -12.347, 23.732], [12.314, -11.425, 23.732], [9.651, -10.502, 23.732], [16.042, -17.882, 23.732], [13.379, -16.96, 23.732], [10.716, -16.037, 23.732]]}, "structure_relaxed_by_DFT": {"cell_angstrom": [[1.598, -8.302, 0.0], [7.989, -2.767, 0.0], [0.0, 0.0, 29.232]], "elements": ["S", "S", "S", "S", "S", "S", "S", "Ti", "Ti", "Ti", "Ti", "Ti", "Ti", "Ti", "C", "C", "C", "C", "C", "C", "C", "Ti", "Ti", "Ti", "Ti", "Ti", "Ti", "Ti", "S", "S", "S", "S", "S", "S", "S", "Ti", "Ti", "Ti", "Ti", "Ti", "Ti", "Ti", "C", "C", "C", "C", "C", "C", "C", "Ti", "Ti", "Ti", "Ti", "Ti", "Ti", "Ti", "Os", "Os", "Os", "Os", "Os", "Os", "Os", "Os", "Os", "Os", "Os", "Os", "Os", "Os", "Os", "Os", "Os", "Os", "Os", "Os", "Os", "Os", "Os", "Os", "Os", "Os", "Os", "Os", "Os", "Os", "Os", "Os", "Os", "Os", "Os", "Os"], "positions_angstrom": [[6.39, -7.38, 5.5], [3.195, -7.38, 5.5], [4.793, -4.612, 5.5], [1.597, -4.612, 5.5], [3.195, -1.845, 5.5], [7.988, -4.612, 5.5], [7.988, -10.147, 5.5], [4.792, -6.457, 7.004], [1.597, -6.457, 7.004], [3.194, -3.69, 7.004], [7.988, -6.457, 7.004], [1.597, -0.922, 7.004], [6.39, -3.69, 7.004], [6.39, -9.224, 7.004], [7.988, -8.302, 8.258], [4.793, -8.302, 8.258], [6.391, -5.534, 8.258], [3.195, -5.534, 8.258], [4.793, -2.767, 8.258], [1.597, -2.767, 8.258], [9.586, -11.069, 8.258], [6.391, -7.38, 9.351], [3.196, -7.38, 9.351], [4.793, -4.612, 9.351], [1.598, -4.612, 9.351], [3.196, -1.845, 9.351], [7.989, -4.612, 9.351], [7.989, -10.147, 9.351], [4.787, -6.456, 11.051], [1.601, -6.465, 11.052], [3.197, -3.686, 11.052], [7.99, -6.458, 11.04], [1.605, -0.919, 11.052], [6.39, -3.694, 11.053], [6.397, -9.226, 11.052], [6.388, -7.372, 12.744], [3.197, -7.381, 12.76], [4.781, -4.603, 12.737], [1.596, -4.621, 12.744], [3.217, -1.838, 12.738], [8.001, -4.615, 12.745], [7.992, -10.167, 12.738], [7.976, -8.3, 13.835], [4.826, -8.26, 13.868], [6.402, -5.527, 13.836], [3.147, -5.532, 13.867], [4.8, -2.77, 13.853], [1.611, -2.784, 13.837], [0.026, -0.049, 13.871], [4.774, -6.318, 14.991], [1.488, -6.538, 14.986], [3.203, -3.687, 15.019], [7.993, -6.459, 14.986], [1.735, -0.983, 14.984], [6.391, -3.705, 15.017], [6.405, -9.226, 15.016], [13.967, -15.45, 17.27], [11.212, -14.504, 17.266], [16.573, -16.34, 17.265], [13.287, -12.689, 17.272], [10.609, -11.677, 17.331], [16.022, -13.476, 17.274], [14.445, -18.286, 17.316], [11.848, -17.217, 17.324], [17.097, -19.087, 17.27], [15.505, -15.089, 19.396], [12.838, -14.204, 19.396], [10.168, -13.262, 19.394], [14.938, -12.336, 19.398], [12.286, -11.432, 19.42], [9.627, -10.476, 19.423], [16.028, -17.873, 19.39], [13.386, -16.955, 19.418], [10.703, -16.029, 19.393], [13.895, -15.413, 21.488], [11.232, -14.491, 21.488], [16.558, -16.335, 21.488], [13.363, -12.646, 21.488], [10.7, -11.723, 21.488], [16.026, -13.568, 21.488], [14.428, -18.18, 21.488], [11.765, -17.258, 21.488], [17.091, -19.103, 21.488], [15.493, -15.106, 23.643], [12.83, -14.183, 23.643], [10.167, -13.261, 23.643], [14.961, -12.338, 23.643], [12.298, -11.416, 23.643], [9.635, -10.493, 23.643], [16.026, -17.873, 23.643], [13.363, -16.95, 23.643], [10.7, -16.028, 23.643]]}, "notes_on_the_results": {"known_limit": "The work to part is the strained film's, while the metal's surface energy is the unstrained one. The contact angle, the cap on the work of adhesion and any interface energy therefore mix the two, and may be biased where the strain changes the film's area by over 5%, as it does in this cell. The size of that bias wasn't calculated. ", "warnings": ["The ceramic itself would cleave for less than the work of adhesion, at 5.52 J/m²."]}, "run_times": ["search of a film's placings with PET-MAD (92 atoms): 43 s on 16 vCPUs (AMD EPYC).", "r²SCAN+rVV10 relaxation of a slab, 5 runs (36 to 92 atoms): 46 to 638 s each on 16 vCPUs (Intel Xeon)."]}